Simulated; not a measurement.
{"formula": "La2YTaO7", "space_group": "Cmcm", "property": "relaxed structure and formation energy", "method": {"name": "r²SCAN", "program": "dft", "known_error": "On oxides and halides in our tests, it missed measured formation enthalpies by 0.07 eV per atom and volumes by 1% on average. Its competing phases and elements may have used any of our builds. Put on one zero, their energies agreed within 0.13 meV per atom in nine of ten, but about one magnetic run in fifty ended in another state."}, "notes": ["A learned potential took the relaxation's first steps, and DFT finished it. No distortion of lower symmetry was looked for, except any that an order of spins or orbitals brings, so the crystal may be unstable against one.", "The values with spin–orbit coupling rest on a further run, with no atom moved. All the others leave it out.", "The hull is built from a list of measured and predicted phases of these elements, in the same method. Most of those were relaxed by a learned potential and then loosely by DFT, which in a few left the potential's cell as it was.", "In our tests the cohesive energies of 22 transition metals missed by 0.4 eV per atom on average, and a compound carries its elements' errors in proportion.", "A label such as O1 counts that element's sites, in the structure's order.", "Our list of phases has no other structure of this formula, so none was compared.", "In a wide-gap oxide of Ti, V, Nb, Ta, Mo or W, the gap in r²SCAN is typically 0 to 15% below the measured edge of absorption, by our tests."], "values": {"formation_energy_eV_per_atom": -3.605, "energy_above_hull_meV_per_atom": 79, "cohesive_energy_eV_per_atom": 7.23, "band_gap_eV": 3.95, "gap_is_direct": false, "least_direct_gap_eV": 4.07, "density_g_per_cm3": 6.82, "volume_Å3_per_atom": 14.61, "magnetic_order": "none", "formation_energy_with_spin_orbit_eV_per_atom": -3.604, "band_gap_with_spin_orbit_eV": 3.85, "least_direct_gap_with_spin_orbit_eV": 3.99, "dimensions_of_bonding": 3, "is_polar": false, "nearest_neighbours_Å": {"Ta–O": 1.98, "Y–O": 2.33, "La–O": 2.35}, "neighbours": {"La": "7 O at 2.35 to 2.68 Å", "Y": "8 O (2 at 2.33, 2 at 2.38 and 4 at 2.68 Å) [distorted YO₈ cube]", "Ta": "6 O (4 at 1.98 and 2 at 2.01 Å) [TaO₆ octahedron, angles 85 to 95°]", "O1 and O3": "2 La at 2.35 to 2.37 Å and 2 Y at 2.33 to 2.38 Å", "O2": "2 Ta at 2.01 Å (147° apart) and 2 La at 2.68 Å", "O4": "1 Ta at 1.98 Å, 2 La at 2.42 and 2.49 Å and 1 Y at 2.68 Å"}, "shortest_distances_of_other_pairs_Å": {"La–La": 3.56, "La–Ta": 3.67, "La–Y": 3.79, "Y–Ta": 3.79, "Y–Y": 3.84, "Ta–Ta": 3.84}, "lowest_mixture_of_other_formulas": [{"formula": "La3TaO7", "space_group": "Cmcm", "share_of_atoms": 0.5, "formation_energy_eV_per_atom": -3.646, "structure_is_from": "the Materials Project"}, {"formula": "LaY2TaO7", "space_group": "Cmcm", "share_of_atoms": 0.5, "formation_energy_eV_per_atom": -3.722, "structure_is_by_analogy": true}], "energy_above_that_mixture_meV_per_atom": 79}, "structure": {"cell": {"a": 7.59, "b": 11.022, "c": 7.685}, "sites": [["La", "8g", 0.2345, 0.2666, 0.25], ["Y", "4a", 0, 0, 0], ["Ta", "4b", 0, 0.5, 0], ["O", "4c", 0, 0.1272, 0.25], ["O", "4c", 0, 0.4479, 0.25], ["O", "4c", 0, 0.88, 0.25], ["O", "16h", 0.1932, 0.3803, 0.5274]], "relaxed_in": "r²SCAN", "before_relaxation": {"source": "a guess, made by putting other elements into another crystal's structure, and relaxing or resizing it with learned potentials", "space_group": "Cmcm", "cell": {"a": 7.53, "b": 11.052, "c": 7.675}, "sites": [["La", "8g", 0.2361, 0.2646, 0.25], ["Y", "4a", 0, 0, 0], ["Ta", "4b", 0, 0.5, 0], ["O", "4c", 0, 0.1274, 0.25], ["O", "4c", 0, 0.4465, 0.25], ["O", "4c", 0, 0.8814, 0.25], ["O", "16h", 0.1948, 0.381, 0.527]]}}, "notes_on_the_results": {"notes": ["Through its 7 O, La shares edges with 3 La, 4 Y and 2 Ta, and corners with 1 La and 2 Ta. Through its 8 O, Y shares edges with 8 La, 2 Y and 2 Ta. Through its 6 O, Ta shares edges with 4 La and 2 Y, and corners with 4 La and 2 Ta (Ta–O–Ta 147°).", "The formation energy is relative to double hcp La, hcp Y (ferromagnetic in r²SCAN, unlike the real metal; the moments lower that metal by about 40 meV per Y atom), bcc Ta and O₂ molecules.", "The relaxed crystal is itself among the listed phases, one built by analogy with a form of Dy₂YTaO₇.", "No moments survive from a start with parallel spins.", "The band gap is indirect, from the zone-boundary point k = (0, 1, 0) to the zone-boundary point k = (0.5, 0.5, 0). The least direct gap lies at a point near k = (0.3, 0, 0). Here k is in the reciprocal axes of the conventional cell."]}, "run_times": {"relaxation_and_ground_state": ["The learned potential PET-MAD, first guess at the structure, which DFT may not use (22 atoms): 15 s on 4 vCPUs (AMD EPYC).", "r²SCAN single point, 3 runs (22 atoms): from 10 s (3×3×3 k-mesh) to 47 s (128 k-points) on 4 vCPUs (AMD EPYC), summing to 88 s.", "r²SCAN relaxation (22 atoms, 36 k-points, 6 steps): 10 s on 16 vCPUs (AMD EPYC).", "r²SCAN single point with band energies, 2 runs (22 atoms, 36 k-points): 9 s (bands at 30 k-points) and 10 s (bands at 55 k-points) on 16 vCPUs (AMD EPYC).", "r²SCAN single point with band energies (22 atoms, 36 k-points, bands at 6 k-points): 18 s on 4 vCPUs (AMD EPYC).", "r²SCAN+SOC single point with band energies (22 atoms, 3×3×3 k-mesh, bands at 12 k-points): 18 s on 16 vCPUs (AMD EPYC).", "Together these used 21 vCPU-minutes."]}}